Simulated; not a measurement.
{"material": "amorphous SiO₂/largely crystalline HfO₂ with an oxide layer of 75% W and 25% Lu", "family": "dipole layers between amorphous silica and largely crystalline hafnia", "design": {"dopant": "Lu", "codopant": "W", "share": 75}, "added_cations_1e14_per_cm2": {"Lu": 1.81, "W": 5.44}, "method": "Learned potentials made this structure. NEP89 quenched the two films, and PET-MAD relaxed them, and then, with every mass set to 25 u, melted the middle of the stack at 5000 K, held it at 3200 K for 4.5 ps, cooled it to 1400 K in 9 ps and then to 100 K, and relaxed it. r²SCAN at 500 eV (PAW, Γ point, dipole correction) then relaxed it for up to 12 steps, towards 0.12 eV/Å. Atoms tagged 0 stayed where the potentials put them, and those tagged 2 moved as one body. The undoped stacks' and crystalline oxides' values were calculated beforehand in the DFT code, with the same PAW files. A threshold shift is the vacuum step of a blank, which is the same stack with a layer of HfO₂, less this stack's.", "check_against_measurements": "This method missed its check: for six elements, differences between mean shifts were 0.32 V off, where 0.25 was allowed and predicting no change gives 0.44. That supports a large change's direction, and not its size. The other quantities are unchecked. No measured shift was compared for Lu. No measured shift was compared for W.", "limits": "There is no silicon channel, gate metal or fixed charge, and the layer was put at the interface by hand. The potentials have no explicit long-range electrostatics. PET-MAD's energies favour large dipoles more than r²SCAN's do, so it probably exaggerates differences between layers. The slab's free faces can set its gap. The melt's height is fixed by an assumed volume for each oxide, which the added thickness mostly repeats.", "note": "This is one small glass. Its step scatters from glass to glass by 0.6 to 1.2 V, depending on the layer, so only the mean of many is a prediction. A state's shares are as the DFT code divides it among the atoms, and another division would give other shares.", "zero_of_the_shifts": "The blank only adds HfO₂ to HfO₂, which should shift nothing, yet its vacuum step lies 0.26 ± 0.05 V from that of the stack with no layer, for an unknown cause. So the zero of these shifts is unsure by about that much, and those from the blank were mostly more negative than the measured ones. This layer's mean shift is negative from the blank and positive from the stack with no layer, so the calculation doesn't show which way it moves a threshold.", "threshold_shift_of_all_cells_V": {"mean": -0.038, "standard_error": 0.074, "cells": 126, "mean_from_the_stack_with_no_layer": 0.243}, "r2SCAN": {"vacuum_step_hafnia_less_silica_eV": -1.465, "slab_gap_eV": 2.944, "highest_filled_state_shares": {"O": 0.93, "Si": 0.04, "Hf": 0.0, "Lu": 0.03, "W": 0.0}, "lowest_empty_state_shares": {"O": 0.37, "Si": 0.01, "Hf": 0.04, "Lu": 0.0, "W": 0.58}, "threshold_shift_V": -0.357, "largest_force_left_eV_per_angstrom": 0.057, "dopants": {"Lu": {"effective_coordination_number": 5.84, "oxygen_bond_angstrom": 2.255, "share_of_its_oxygens_on_Si": 0.17, "share_of_its_oxygens_on_Hf": 0.33}, "W": {"effective_coordination_number": 4.76, "oxygen_bond_angstrom": 1.852, "share_of_its_oxygens_on_Si": 0.08, "share_of_its_oxygens_on_Hf": 0.5}}, "Si_O_Si_bridges": 46, "oxygens_on_one_Si": 4, "O_O_bonds": 0}, "structure_from_the_learned_potentials": {"cell_angstrom": [10.5, 10.5, 30.0], "elements": "O O Si O O O O O O Si Si Si Si O O Si O Si O O O Si Si O O Si O O Si O O O O Si O Si Si O O Si O O O O O O O O Si O O O Si O O O O Si Si Si Si O Si Si O O O O O Si O O Hf O O Hf O Hf Hf O O O Hf Hf O O Hf O Hf O Hf O O O Hf O Hf O O O O O Hf O O O O O O O O O O O O O O O O Hf O O Hf Hf O O O Hf O O Hf Hf O O O Hf O O Hf Hf O Hf Hf Hf O O O Lu O O W O O O O O O W O W W O O W O W O O O O O Lu O", "tags": "11001001010010001110111011101010100111100110100101100101011000010011101021212121212121112222221211111221222211121111211111121122221122221221212211111111111111111111111111111", "positions_angstrom": [[8.226, 2.022, 11.925], [4.563, 8.595, 9.839], [0.344, 5.976, 6.147], [9.718, 9.804, 5.336], [4.374, 1.986, 10.312], [4.152, 6.838, 7.834], [7.251, 0.693, 5.22], [8.869, 4.432, 11.199], [0.529, 8.757, 7.454], [7.467, 0.592, 11.232], [0.458, 9.596, 8.826], [3.5, 6.407, 6.407], [3.775, 5.218, 11.969], [6.832, 5.11, 6.697], [0.654, 3.058, 7.878], [5.507, 4.121, 6.565], [7.074, 0.132, 9.695], [9.538, 8.887, 11.36], [7.889, 5.601, 9.059], [6.113, 8.684, 7.839], [1.979, 2.661, 9.937], [5.035, 3.38, 9.709], [7.122, 7.136, 12.273], [4.323, 5.068, 5.95], [0.542, 8.976, 12.013], [1.927, 9.528, 11.321], [2.234, 5.071, 12.483], [5.189, 3.599, 8.073], [0.693, 2.115, 9.15], [5.562, 2.706, 5.693], [4.152, 4.451, 10.579], [8.28, 10.356, 7.423], [6.296, 0.6, 12.294], [6.818, 10.139, 8.106], [4.544, 0.043, 5.303], [2.909, 1.98, 11.082], [1.654, 3.697, 13.172], [5.985, 8.293, 12.076], [9.709, 9.037, 9.735], [5.759, 1.071, 5.857], [3.595, 9.379, 7.454], [3.947, 6.732, 11.559], [6.58, 3.541, 10.204], [9.48, 6.137, 7.076], [2.844, 2.699, 12.547], [8.721, 3.647, 7.427], [3.735, 7.748, 5.445], [1.761, 9.165, 9.741], [0.486, 8.895, 5.82], [9.928, 2.244, 10.13], [6.703, 5.948, 11.259], [1.92, 6.02, 6.624], [4.563, 8.34, 8.258], [6.964, 6.437, 13.734], [1.916, 9.595, 5.375], [4.781, 4.955, 13.271], [0.292, 7.362, 5.25], [4.506, 8.202, 11.399], [7.516, 4.846, 10.429], [8.717, 0.44, 5.952], [3.476, 9.358, 5.826], [0.119, 4.393, 5.668], [10.071, 3.192, 6.662], [9.492, 2.971, 11.506], [9.642, 1.796, 5.95], [0.574, 0.648, 8.45], [3.301, 9.069, 12.053], [2.084, 0.624, 11.368], [1.497, 3.861, 14.769], [8.234, 5.179, 7.564], [8.67, 10.151, 11.803], [5.866, 0.78, 7.453], [6.503, 5.917, 23.254], [9.896, 5.781, 21.015], [4.754, 7.03, 22.963], [4.647, 10.158, 20.522], [6.501, 4.544, 24.726], [4.91, 6.816, 20.189], [1.255, 3.253, 24.354], [3.539, 8.362, 20.275], [3.004, 4.544, 24.724], [2.102, 0.766, 14.67], [8.254, 8.503, 24.35], [1.095, 9.692, 20.607], [1.256, 9.758, 22.767], [3.601, 10.31, 18.716], [4.665, 3.806, 20.751], [9.755, 8.459, 20.527], [3.002, 5.917, 23.251], [3.003, 9.794, 24.726], [10.004, 0.67, 23.25], [10.004, 4.546, 24.726], [3.004, 2.103, 24.78], [6.504, 7.353, 24.778], [8.232, 4.466, 20.645], [1.255, 4.508, 22.77], [2.99, 8.544, 18.144], [2.76, 3.105, 20.53], [9.596, 1.275, 14.489], [6.615, 3.215, 20.735], [1.14, 8.476, 18.846], [8.252, 4.508, 22.771], [8.254, 3.253, 24.353], [9.459, 0.927, 17.21], [10.004, 2.105, 24.778], [3.003, 7.353, 24.776], [4.754, 1.782, 22.963], [10.004, 7.356, 24.778], [1.173, 0.686, 19.235], [6.218, 8.521, 20.309], [7.561, 5.394, 15.998], [8.252, 9.758, 22.766], [7.797, 10.085, 15.508], [4.66, 1.906, 19.623], [4.93, 4.91, 19.002], [6.48, 0.438, 21.132], [8.253, 7.033, 22.962], [3.854, 1.497, 16.863], [6.434, 5.778, 21.136], [1.112, 4.179, 16.778], [3.431, 5.642, 21.098], [3.037, 3.779, 17.685], [10.0, 1.811, 19.557], [6.503, 0.667, 23.253], [1.299, 1.974, 16.815], [2.877, 0.302, 21.209], [10.003, 9.796, 24.719], [1.255, 8.503, 24.35], [4.753, 9.755, 22.769], [1.255, 1.785, 22.963], [7.996, 9.492, 20.679], [1.188, 4.409, 20.602], [4.755, 4.506, 22.768], [6.504, 2.103, 24.779], [6.504, 9.794, 24.725], [4.754, 8.501, 24.352], [1.343, 5.926, 19.384], [8.253, 1.784, 22.962], [3.003, 0.668, 23.254], [10.153, 6.873, 19.122], [1.253, 7.033, 22.961], [2.756, 1.929, 18.698], [10.003, 5.918, 23.254], [4.755, 3.252, 24.352], [9.606, 3.487, 16.415], [3.462, 9.263, 16.23], [6.448, 0.059, 17.766], [6.701, 1.955, 18.955], [8.614, 8.532, 17.96], [0.226, 3.198, 12.522], [4.135, 5.304, 17.192], [5.157, 6.314, 15.91], [4.367, 7.075, 18.194], [10.062, 0.44, 21.162], [4.855, 4.064, 15.948], [9.999, 3.204, 21.031], [5.181, 0.63, 14.633], [3.685, 0.403, 15.515], [6.805, 3.469, 14.325], [6.029, 5.047, 14.674], [8.382, 4.466, 17.304], [8.639, 7.623, 11.892], [2.526, 5.915, 16.66], [0.327, 0.845, 15.695], [0.857, 3.269, 18.838], [8.108, 10.093, 17.256], [6.964, 3.316, 17.304], [10.209, 5.625, 17.384], [8.36, 0.447, 19.308], [8.261, 5.667, 18.902], [8.601, 3.198, 19.005], [7.266, 1.281, 14.024], [0.404, 9.648, 15.971]]}, "structure_after_r2SCAN": {"cell_angstrom": [10.5, 10.5, 30.0], "elements": "O O Si O O O O O O Si Si Si Si O O Si O Si O O O Si Si O O Si O O Si O O O O Si O Si Si O O Si O O O O O O O O Si O O O Si O O O O Si Si Si Si O Si Si O O O O O Si O O Hf O O Hf O Hf Hf O O O Hf Hf O O Hf O Hf O Hf O O O Hf O Hf O O O O O Hf O O O O O O O O O O O O O O O O Hf O O Hf Hf O O O Hf O O Hf Hf O O O Hf O O Hf Hf O Hf Hf Hf O O O Lu O O W O O O O O O W O W W O O W O W O O O O O Lu O", "tags": "11001001010010001110111011101010100111100110100101100101011000010011101021212121212121112222221211111221222211121111211111121122221122221221212211111111111111111111111111111", "positions_angstrom": [[8.148, 1.966, 11.85], [4.548, 8.681, 9.825], [0.344, 5.976, 6.147], [9.718, 9.804, 5.336], [4.322, 1.943, 10.256], [4.152, 6.838, 7.834], [7.251, 0.693, 5.22], [8.762, 4.405, 11.235], [0.529, 8.757, 7.454], [7.41, 0.565, 11.186], [0.458, 9.596, 8.826], [3.5, 6.407, 6.407], [3.546, 5.243, 11.707], [6.832, 5.11, 6.697], [0.654, 3.058, 7.878], [5.507, 4.121, 6.565], [7.06, 0.129, 9.658], [9.463, 8.852, 11.321], [7.895, 5.567, 9.062], [6.113, 8.684, 7.839], [1.907, 2.64, 9.956], [4.98, 3.341, 9.671], [7.028, 7.092, 12.206], [4.323, 5.068, 5.95], [0.457, 8.956, 12.005], [1.856, 9.492, 11.334], [2.023, 5.012, 12.227], [5.189, 3.599, 8.073], [0.64, 2.113, 9.141], [5.562, 2.706, 5.693], [4.014, 4.425, 10.395], [8.28, 10.356, 7.423], [6.179, 0.573, 12.167], [6.818, 10.139, 8.106], [4.544, 0.043, 5.303], [2.872, 1.931, 11.042], [1.564, 3.645, 13.018], [5.83, 8.193, 12.103], [9.687, 9.035, 9.707], [5.759, 1.071, 5.857], [3.595, 9.379, 7.454], [3.703, 6.748, 11.25], [6.501, 3.517, 10.219], [9.48, 6.137, 7.076], [2.811, 2.677, 12.49], [8.721, 3.647, 7.427], [3.735, 7.748, 5.445], [1.732, 9.123, 9.752], [0.486, 8.895, 5.82], [9.821, 2.269, 10.037], [6.588, 5.958, 11.145], [1.92, 6.02, 6.624], [4.563, 8.34, 8.258], [6.892, 6.313, 13.63], [1.916, 9.595, 5.375], [4.544, 5.017, 12.994], [0.292, 7.362, 5.25], [4.395, 8.177, 11.345], [7.44, 4.82, 10.411], [8.717, 0.44, 5.952], [3.476, 9.358, 5.826], [0.119, 4.393, 5.668], [10.071, 3.192, 6.662], [9.391, 2.929, 11.447], [9.642, 1.796, 5.95], [0.574, 0.648, 8.45], [3.22, 9.021, 12.089], [2.048, 0.582, 11.336], [1.418, 3.812, 14.601], [8.234, 5.179, 7.564], [8.575, 10.094, 11.759], [5.866, 0.78, 7.453], [6.129, 5.412, 22.742], [9.586, 5.294, 20.531], [4.38, 6.525, 22.451], [4.26, 9.681, 20.011], [6.128, 4.039, 24.214], [4.543, 6.393, 19.825], [0.882, 2.748, 23.842], [3.134, 7.898, 19.873], [2.631, 4.039, 24.213], [1.939, 0.387, 14.258], [7.88, 7.998, 23.838], [0.782, 9.181, 20.086], [0.883, 9.253, 22.256], [3.187, 9.773, 18.221], [4.314, 3.308, 20.243], [9.374, 7.975, 20.024], [2.629, 5.412, 22.74], [2.63, 9.289, 24.214], [9.63, 0.165, 22.738], [9.63, 4.041, 24.215], [2.63, 1.598, 24.269], [6.13, 6.848, 24.267], [7.857, 3.95, 20.157], [0.882, 4.003, 22.258], [2.644, 7.988, 17.573], [2.402, 2.614, 20.037], [9.432, 0.908, 14.179], [6.254, 2.707, 20.169], [0.826, 7.908, 18.412], [7.878, 4.003, 22.26], [7.88, 2.748, 23.842], [9.255, 0.43, 16.826], [9.63, 1.6, 24.266], [2.629, 6.848, 24.265], [4.38, 1.276, 22.452], [9.63, 6.851, 24.266], [0.818, 0.188, 18.745], [5.864, 8.033, 19.873], [7.184, 4.988, 15.781], [7.878, 9.253, 22.254], [7.651, 9.653, 15.052], [4.306, 1.418, 19.108], [4.693, 4.475, 18.549], [6.107, -0.049, 20.63], [7.88, 6.527, 22.451], [3.628, 1.06, 16.483], [6.082, 5.274, 20.66], [0.837, 3.987, 16.543], [3.012, 5.143, 20.587], [2.741, 3.452, 17.306], [9.623, 1.272, 19.037], [6.13, 0.162, 22.742], [1.121, 1.58, 16.39], [2.512, -0.144, 20.703], [9.629, 9.291, 24.208], [0.881, 7.998, 23.838], [4.38, 9.25, 22.257], [0.882, 1.28, 22.451], [7.629, 9.024, 20.191], [0.806, 3.893, 20.1], [4.381, 4.001, 22.256], [6.131, 1.598, 24.268], [6.131, 9.289, 24.213], [4.38, 7.996, 23.841], [0.887, 5.252, 18.677], [7.88, 1.279, 22.451], [2.63, 0.162, 22.742], [9.75, 6.408, 18.62], [0.88, 6.528, 22.45], [2.386, 1.457, 18.204], [9.629, 5.413, 22.742], [4.381, 2.747, 23.84], [9.48, 3.096, 15.955], [3.266, 8.798, 15.75], [6.155, -0.472, 17.217], [6.299, 1.464, 18.296], [8.336, 8.022, 17.484], [0.146, 3.075, 12.436], [3.881, 4.95, 16.829], [4.837, 6.084, 15.572], [4.163, 6.705, 17.852], [9.688, -0.068, 20.645], [4.632, 3.78, 15.601], [9.6, 2.705, 20.504], [5.041, 0.247, 14.342], [3.509, -0.031, 15.119], [6.494, 3.368, 13.84], [5.796, 4.93, 14.356], [8.145, 3.904, 16.839], [8.542, 7.586, 11.824], [2.284, 5.762, 16.434], [0.192, 0.419, 15.314], [0.486, 2.74, 18.365], [7.866, 9.607, 16.796], [6.942, 2.502, 16.433], [9.752, 5.317, 16.799], [7.96, -0.02, 18.798], [7.961, 5.12, 18.442], [8.183, 2.698, 18.471], [7.069, 1.21, 13.95], [0.329, 9.222, 15.636]]}, "run_times": ["melt and quench of 2 cells with the learned potential PET-MAD, 64 runs (173 atoms): 2,756 to 6,761 s each on 4 vCPUs (AMD EPYC, Intel Xeon).", "r²SCAN relaxation, 127 runs (173 atoms): 136 to 1,190 s each on 16 vCPUs (AMD EPYC, Intel Xeon).", "HSE06 single point, 4 runs (173 atoms): 491 to 932 s each on 16 vCPUs (AMD EPYC, Intel Xeon)."]}